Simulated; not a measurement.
{"material": "amorphous La₅₃Ta₂₇Al₁₅Hf₅ oxide", "nominal_atomic_percent": {"Al": 5.37, "Hf": 1.79, "La": 18.96, "O": 64.22, "Ta": 9.66}, "how_its_cells_were_made": "The learned potential PET-MAD-S 1.6 cooled 6 melts of about 100 atoms (starting temperature 4200 to 4300 K) at 92 to 96 K/ps, with its pressure corrected to DFT's, to 45% of their starting temperature, and then to 300 K in a few ps. VASP, in r²SCAN+rVV10 without spin, then relaxed each glass's atoms and volume at 0 K. Springs kept the hot anions from pairing. So fast a quench leaves more disorder than a real glass has, and the composition may really crystallise or unmix.", "cell": "Number 4 of 6. One cell's values scatter about the glass's.", "atoms_in_the_cell": {"Al": 5, "Hf": 1, "La": 19, "O": 63, "Ta": 10}, "structure": {"method": "A learned potential's quench, last relaxed in r²SCAN+rVV10 by our DFT code.", "cubic_cell_side_angstrom": 11.492, "positions_angstrom": {"Al": [[7.54, 8.39, 5.23], [7.68, 10.47, 9.29], [9.56, 9.2, 11.49], [5.41, 6.98, 3.7], [0.22, 7.93, 10.71]], "Hf": [[3.75, 3.57, 9.05]], "La": [[1.05, 10.87, 3.63], [9.86, 1.1, 10.19], [8.27, 6.61, 1.64], [0.08, 4.63, 8.4], [9.64, 10.8, 6.8], [6.0, 3.95, 3.78], [5.54, 5.93, 7.11], [3.93, 8.93, 0.07], [1.47, 10.94, 9.32], [9.08, 7.22, 8.52], [7.53, 10.96, 1.6], [4.63, 1.43, 1.11], [7.4, 2.66, 7.52], [9.55, 2.79, 2.7], [4.33, 9.37, 6.57], [3.22, 5.21, 1.12], [2.42, 4.96, 5.29], [3.87, 1.39, 6.27], [9.14, 5.51, 5.21]], "O": [[5.93, 2.16, 5.37], [0.27, 8.74, 3.41], [6.05, 0.89, 10.85], [8.66, 9.4, 8.35], [6.34, 7.93, 0.04], [1.94, 8.52, 9.98], [8.98, 7.75, 6.03], [8.28, 1.06, 6.05], [5.25, 10.27, 1.45], [0.12, 7.02, 9.14], [3.62, 11.21, 10.73], [3.54, 3.48, 2.88], [5.93, 10.17, 9.17], [1.35, 6.22, 6.92], [5.62, 11.22, 6.15], [7.95, 1.1, 3.32], [2.36, 1.9, 9.18], [8.12, 3.04, 9.79], [9.54, 5.15, 7.52], [11.0, 0.13, 8.45], [8.09, 4.59, 3.29], [1.58, 9.17, 7.27], [3.7, 7.43, 7.93], [2.09, 4.5, 9.76], [0.08, 1.53, 3.14], [3.16, 10.69, 4.72], [7.1, 4.59, 6.04], [0.86, 3.21, 6.71], [0.8, 3.81, 3.96], [6.79, 6.93, 8.94], [2.8, 9.56, 2.13], [7.0, 5.24, 11.47], [8.62, 1.66, 0.71], [10.39, 6.25, 2.91], [2.16, 1.9, 4.75], [8.91, 9.11, 1.62], [2.61, 0.84, 2.31], [6.3, 3.04, 1.4], [7.7, 10.12, 4.77], [8.14, 0.52, 8.59], [9.75, 7.51, 11.0], [0.9, 7.16, 0.7], [3.6, 11.19, 8.02], [3.55, 3.0, 11.24], [5.27, 4.8, 9.33], [3.74, 3.93, 7.06], [11.42, 0.41, 5.55], [0.79, 0.94, 11.16], [8.46, 10.47, 10.88], [1.35, 3.4, 1.16], [4.06, 6.63, 10.96], [9.15, 4.25, 0.84], [7.18, 7.26, 3.85], [5.43, 0.29, 3.41], [1.97, 6.22, 3.16], [4.83, 8.64, 3.94], [4.65, 5.86, 4.86], [6.17, 8.06, 6.28], [5.11, 1.94, 8.47], [9.97, 3.08, 5.09], [11.19, 9.63, 10.96], [5.14, 6.06, 2.23], [11.25, 3.11, 10.13]], "Ta": [[0.48, 7.14, 2.55], [1.86, 2.52, 2.82], [1.46, 2.62, 10.77], [6.92, 0.46, 4.88], [4.92, 0.24, 9.45], [4.22, 10.21, 3.17], [1.84, 7.62, 8.17], [7.73, 3.33, 0.11], [5.93, 6.41, 10.51], [0.17, 2.29, 5.26]]}}, "density": {"method": "The volume that VASP's r²SCAN+rVV10 gave after the learned potential's quench.", "known_error": "It was 4% from the measured density (root mean square) in 45 oxide glasses and dense films.", "g_per_cm3": 6.31}, "thermal_conductivity": {"method": "Calculated by the harmonic theory of Allen and Feldman, in r²SCAN+rVV10 without spin, by our plane-wave PAW DFT code. That relaxed the cell's atoms again at its volume, to 0.003 eV/Å, and found its force constants by perturbation theory, at 500 eV and Γ. They were interpolated to 4×4×4 wavevectors, with the long-ranged forces of the Born charges. A mode's diffusivity sums its couplings to the others by the heat flux, and we gave that sum's delta function a Gaussian's standard deviation of 0.98 meV, which is four spacings of the lower half of the modes. The modes have Bose–Einstein statistics, and the structure is frozen at every temperature. Anharmonicity, the long free paths of sound waves, any electrons' heat and a film's interfaces are left out.", "known_error": "It usually reads low, and it failed its check on films. For about 55 bulk oxide glasses at room temperature, it gave a median 0.8 of the measured value, and 0.65 to 1.1 for eight in ten. About a quarter of those were measured as diffusivities, which we multiplied by our own heat capacities. For 19 oxide and nitride films the median was 0.8 too, but that range was 0.5 to 1.6, and it predicted the changes between one laboratory's films no better than assuming none. In–Zn and In–Ga–Zn oxides read 0.45 to 0.75, and no oxide of Hf or Zr could be checked. Other temperatures are nearly unchecked, and the cold values can be much lower still, as Si₃N₄'s was at 100 K.", "cautions": ["Some of these results are doubtful; see the notes after them."], "at_300_k_w_per_m_k": 0.646, "along_x_y_and_z_at_300_k_w_per_m_k": [0.626, 0.653, 0.659], "by_temperature_w_per_m_k": {"100 K": 0.368, "150 K": 0.477, "200 K": 0.554, "250 K": 0.608, "300 K": 0.646, "400 K": 0.694, "500 K": 0.72, "600 K": 0.736}, "notes_on_the_results": {"cautions": ["In this cell, some interpolated modes away from Γ are imaginary, and are left out."]}}, "dielectric_response": {"method": "Perturbation theory in r²SCAN+rVV10 by our DFT code, on a shifted 2×2×2 mesh, with the ions' part from the harmonic modes at Γ. One soft mode can dominate that part in a cell.", "known_error": "These weren't themselves checked against measurements. In 356 oxide cells both constants were a median 2% above those of a method in VASP, whose static constant erred by about 25% against measured oxides. That one was 1.6 to 1.8 times too high for five of nine films with much La or Zr, and only 0.4 to 0.6 of the four highest measured constants, those of Nb₂O₅, SrTa₂O₆, LaLuO₃ and a bismuth borate.", "electronic_dielectric_constant": 3.83, "static_dielectric_constant": 18.4, "mean_born_charges_e": {"Al": 2.76, "Hf": 4.64, "La": 4.15, "O": -2.35, "Ta": 5.09}}, "run_times": ["r²SCAN+rVV10 relaxation, perturbation theory with a field and Allen–Feldman sums in our DFT code (98 atoms): 614 s on 16 vCPUs (AMD EPYC)."]}